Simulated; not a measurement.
{"formula": "RbNaZn2P2", "space_group": "P-3m1", "property": "point defect", "of": {"defect": "Mg on Na's site"}, "method": {"name": "DD-RSH-CAM supercell at one k-point, with the atoms held where r²SCAN left them after a search in PBEsol, and corrected for its size", "program": "VASP 6.6.1, with our DFT code for the band gap and the permittivities, and pydefect 0.10.1 for the correction", "known_error": "Seventeen donors' levels were 0.19 eV from measured ones on average, but the six deeper than 0.1 eV were 0.4 off and the worst 1.7."}, "notes": ["Charges from +1 to −1 were calculated, in a supercell of 54 atoms whose images lie 11.9 Å apart. There, at one mean-value k-point, away from Γ, VASP relaxed ten defect structures with PBEsol, and then, with r²SCAN, the best at each charge that the defect held. A relaxation stops, often at its first step in the second functional, once it is predicted to gain under 4 meV more in the first or 8 meV in the second, and that gain is counted. One that runs out of steps may have up to 50 meV left. The size correction (after Kumagai and Oba) uses a static permittivity of 8.8 to 13.1 by axis.", "Only the nearest neighbours are listed, so longer bonds may be left out.", "A shallow level's depth isn't the hybrid's own, since the model takes its mass and permittivity from the study in r²SCAN.", "The remaining notes are on the crystal's structure and ground state.", "The gap in r²SCAN is typically 20 to 30% too narrow, by our tests."], "caution": "Some of these results are doubtful; see the notes after them.", "structure": {"cell": {"a": 4.046, "c": 9.678}, "sites": [["Rb", "1a", 0, 0, 0], ["Na", "1b", 0, 0, 0.5], ["Zn", "2d", "1/3", "2/3", 0.2854], ["P", "2d", "1/3", "2/3", 0.7206]], "relaxed_in": "r²SCAN", "starting_structure": "a calculated one from the Open Quantum Materials Database"}, "values": {"host_band_gap_eV": 1.82, "stable_charges": [1, 0], "further_charges_may_be_stable": true, "transition_levels": [{"charges": "+1/0", "above_valence_band_eV": 1.8, "below_conduction_band_eV": 0.02, "kind": "shallow donor"}]}, "ground_state": {"method": "r²SCAN", "program": "our DFT code", "energy_above_hull_meV_per_atom": 0, "magnetic_order": "none"}, "notes_on_the_results": {"notes": ["VASP then ran DD-RSH-CAM on two of the defect's structures and on the perfect cell, with the atoms held. Those are the states that were stable in r²SCAN or might become so, and the hybrid hasn't tested any other charge. The valence-band top is the perfect cell's highest level, moved by r²SCAN's step from its k-point to the true top, and the gap of 1.8 eV is DD-RSH-CAM's by our DFT code. DD-RSH-CAM's share of exact exchange falls from 100% at short range to 14% at long range, which is the inverse of the crystal's electronic permittivity, and is half way between at 0.4 Å.", "As the Fermi level rises through the gap, the defect's charge goes from +1 to 0. (+1/0) is shallow: no deeper state of its electron was found, and a hydrogen-like model with a calculated band mass of 0.2 free-electron masses binds it by roughly 0.021 eV. No negative state was found to be stable in the gap.", "Counting from the valence-band top, the study from r²SCAN's energies, in HSE06's gap of 1.6 eV, has (+1/0) shallow, about 0.021 eV from the conduction-band bottom by a hydrogen-like model.", "At a charge of +1, it has 6 P at 3.00 to 3.04 Å, 6 Zn at 3.08 Å and 6 Na at 4.11 Å, where Na had 6 Zn at 3.13 Å, 6 P at 3.16 Å and 6 Na at 4.05 Å.", "In DD-RSH-CAM some of the charge is in a band at a charge of 0, so that state is left out.", "At a charge of −1 the extra electrons spread widely from each of the search's usual starting structures that settled in PBEsol, whose conduction band lies too low. So four distorted starting structures were relaxed again at a k-point where that band lies 0.35 eV higher. None gave a settled structure with those electrons localised in the gap. A DX centre isn't ruled out.", "These further numbers aren't settled. A state at a charge of 0 isn't counted, since some of the charge is in a band. If it is counted, then by DD-RSH-CAM's own states, at +1 and 0, (+1/0) lies 0.04 eV below the conduction-band bottom. The energy of so spread an electron depends on the cell. At its one k-point, the perfect crystal's lowest empty level lies 0.51 eV above the conduction-band bottom, and the electron gains up to 0.23 eV by exchange with itself."]}, "run_times": {"this_property": ["Our DFT code, r²SCAN DFPT permittivity and Born charges with their ground state (6 atoms, 243 k-points, 576-point k-mesh for the density and further k-points of its own for the field's response): 46 s on 16 vCPUs (Intel Xeon).", "Our DFT code, RPA@r²SCAN dielectric matrix at one q-point with its ground state (6 atoms, 4 k-points, 1,232 empty bands, 150 eV screening cutoff): 7 s on 16 vCPUs (Intel Xeon).", "Our DFT code, DD-RSH-CAM single point (6 atoms, 144 k-points): 35 s on 16 vCPUs (Intel Xeon).", "Our DFT code, DD-RSH-CAM's screened stand-in single point with band energies (6 atoms, 144 k-points, bands at 4 k-points): 80 s on 16 vCPUs (Intel Xeon).", "Our DFT code, r²SCAN single point (6 atoms, 72 k-points): 6 s on 4 vCPUs (Intel Xeon).", "Our DFT code, HSE06 single point with band energies (6 atoms, 144 k-points, bands at 4 k-points): 75 s on 16 vCPUs (Intel Xeon).", "Our DFT code, r²SCAN single point with band energies (6 atoms, 144 k-points, bands at 4 k-points): 6 s on 4 vCPUs (Intel Xeon).", "Our DFT code, r²SCAN DFPT Γ-point phonons, permittivity and Born charges with their ground state (6 atoms, 243 k-points, 576-point k-mesh for the density and further k-points of its own for the field's response): 56 s on 16 vCPUs (Intel Xeon).", "pydefect, finite-size charge corrections, 10 runs: 1 to 3 s each on 4 vCPUs (AMD EPYC), summing to 17 s.", "Its runs, timed or not, include those on the perfect crystal, and the semilocal search for the defect's structures."]}}